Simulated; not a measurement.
{"formula": "CsThS3", "space_group": "C2/m", "property": "spin–orbit splittings at the band edges", "method": {"name": "r²SCAN with spin–orbit coupling", "program": "dft", "known_error": "In our tests on 11 semiconductors with no atom heavier than tellurium, r²SCAN's split-off energies were typically 5% under the measured ones (in Carrier and Wei, arXiv:cond-mat/0403409), while its gaps are usually too narrow, and its spin splittings have had only one test against measurement (Sakano et al., arXiv:1205.3005)."}, "notes": ["The bands, and so the gap, were made self-consistent with spin–orbit coupling, with no atom moved.", "The crystal has an inversion, which with time reversal keeps every level twofold, so no band's spins are split.", "Coordinates of k are in the reciprocal axes of the conventional cell.", "The remaining notes are on the crystal's structure and ground state.", "The gap in r²SCAN+rVV10 is typically 20 to 30% too narrow, by our tests."], "values": {"r²SCAN_gap_without_the_coupling_eV": 1.91, "r²SCAN_gap_with_the_coupling_eV": 1.91, "valence_top_at": "zone-boundary point k = (1, 0, 0)", "conduction_bottom_at": "zone-boundary point k = (1, 0, −0.5)", "valence_spin_splitting_meV": 0, "valence_spin_splitting_coefficient_α_eV_Å": 0, "conduction_spin_splitting_meV": 0, "conduction_spin_splitting_coefficient_α_eV_Å": 0}, "structure": {"cell": {"a": 17.866, "b": 4.232, "c": 9.993, "beta": 124.15}, "sites": [["Cs", "4i", 0.0961, 0, 0.4354], ["Th", "4i", 0.3269, 0, 0.9271], ["S", "4i", 0.15, 0, 0.8595], ["S", "4i", 0.2294, 0, 0.2847], ["S", "4i", 0.4789, 0, 0.8796]], "relaxed_in": "r²SCAN+rVV10", "starting_structure": "a calculated one from the Alexandria database"}, "ground_state": {"method": "r²SCAN+rVV10", "program": "dft", "energy_above_hull_meV_per_atom": 68, "magnetic_order": "none"}, "notes_on_the_results": {"notes": ["Without the coupling, neither edge is a threefold level that lies clear of the other bands, so no split-off energy is given."]}, "run_times": {"this_property": ["r²SCAN single point, 2 runs (10 atoms): 8 s (40 k-points) and 14 s (135 k-points) on 4 vCPUs (Intel Xeon).", "r²SCAN single point with band energies (10 atoms, 40 k-points, bands at 87 k-points): 8 s on 16 vCPUs (Intel Xeon).", "r²SCAN single point with band energies, 2 runs (10 atoms, 40 k-points): 11 s (bands at 11 k-points) and 17 s (bands at 22 k-points) on 4 vCPUs (Intel Xeon).", "r²SCAN+SOC single point with band energies (10 atoms, 40 k-points, with a search for the band edges over many further k-points): 18 s on 16 vCPUs (Intel Xeon).", "Together these used 10 vCPU-minutes."]}}